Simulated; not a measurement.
{"material": "amorphous SiO₂/largely crystalline HfO₂ with an oxide layer of 50% Dy and 50% Po", "family": "dipole layers between amorphous silica and largely crystalline hafnia", "design": {"dopant": "Dy", "codopant": "Po", "share": 50}, "added_cations_1e14_per_cm2": {"Dy": 3.63, "Po": 3.63}, "method": "Learned potentials made this structure. NEP89 quenched the two films, and PET-MAD relaxed them, and then, with every mass set to 25 u, melted the middle of the stack at 5000 K, held it at 3200 K for 4.5 ps, cooled it to 1400 K in 9 ps and then to 100 K, and relaxed it. r²SCAN in our DFT code at 500 eV (PAW, Γ point, dipole correction) then relaxed it for up to 12 steps, towards 0.12 eV/Å. Atoms tagged 0 stayed where the potentials put them, and those tagged 2 moved as one body. The undoped stacks' and crystalline oxides' values were calculated beforehand in our DFT code, with the same PAW files. A threshold shift is the vacuum step of a blank, which is the same stack with a layer of HfO₂, less this stack's. The learned potential is poor for open 4f shells, so it melted Y in place of Dy, and only the DFT relaxation tells the two apart. There Dy is trivalent, with its 4f electrons held in the core, so their levels are left out of the gap.", "check_against_measurements": "This method missed its check: for six elements, differences between mean shifts were 0.32 V off, where 0.25 was allowed and predicting no change gives 0.44. That supports a large change's direction, and not its size. The other quantities are unchecked. Measured with Dy alone, in other stacks: about −0.25 V from a 1 nm cap, of which an unknown share reached the interface (Van Elshocht et al., Journal of Vacuum Science and Technology B 27, 209, 2009). No measured shift was compared for Po.", "limits": "There is no silicon channel, gate metal or fixed charge, and the layer was put at the interface by hand. The potentials have no explicit long-range electrostatics. PET-MAD's energies favour large dipoles more than r²SCAN's do, so it probably exaggerates differences between layers. The slab's free faces can set its gap. The melt's height is fixed by an assumed volume for each oxide, which the added thickness mostly repeats.", "note": "This is one small glass. Its step scatters from glass to glass by 0.6 to 1.2 V, depending on the layer, so only the mean of many is a prediction. A state's shares are as our DFT code divides it among the atoms, and another division would give other shares.", "caution": "Some of these results are doubtful; see the notes after them.", "zero_of_the_shifts": "The blank only adds HfO₂ to HfO₂, which should shift nothing, yet its vacuum step lies 0.26 ± 0.05 V from that of the stack with no layer, for an unknown cause. So the zero of these shifts is unsure by about that much, and those from the blank were mostly more negative than the measured ones.", "threshold_shift_of_all_cells_V": {"mean": -0.681, "standard_error": 0.073, "cells": 126, "mean_from_the_stack_with_no_layer": -0.402}, "r2SCAN": {"vacuum_step_hafnia_less_silica_eV": 0.394, "slab_gap_eV": 2.513, "highest_filled_state_shares": {"Si": 0.0, "O": 0.96, "Hf": 0.04, "Po": 0.0, "Dy": 0.0}, "lowest_empty_state_shares": {"Si": 0.0, "O": 0.47, "Hf": 0.06, "Po": 0.46, "Dy": 0.01}, "threshold_shift_V": -1.355, "largest_force_left_eV_per_angstrom": 0.095, "dopants": {"Dy": {"effective_coordination_number": 5.16, "oxygen_bond_angstrom": 2.24, "share_of_its_oxygens_on_Si": 0.55, "share_of_its_oxygens_on_Hf": 0.6}, "Po": {"effective_coordination_number": 4.0, "oxygen_bond_angstrom": 2.129, "share_of_its_oxygens_on_Si": 0.07, "share_of_its_oxygens_on_Hf": 0.86}}, "Si_O_Si_bridges": 39, "oxygens_on_one_Si": 18, "O_O_bonds": 0}, "structure_from_the_learned_potentials": {"cell_angstrom": [10.5, 10.5, 29.0], "elements": "Si O Si O O Si Si O Si O O O O Si O Si O O O O Si O Si O O Si Si Si O O O O Si O O Si O O O Si O O O Si O Si O O O O O O O Si Si O O O O O O O Si Si Si O Si O O Si O O Hf Hf Hf Hf Hf O O O Hf Hf O Hf Hf O O O O O O Hf O O O O O O Hf Hf O Hf O O O O O O Hf O O O Hf O Hf O Hf Hf O O O O O Hf O Hf O O O O O Hf Hf O Hf Hf O O O O O O O O O O O Po Po O O Dy O Dy Po O O O O Dy O Dy O Po O O", "tags": "1111001010010000000001011110000101010010101000101011001100011111111100112221222221112211211212121111121211121212221211212212121212211221211121221111111111111111111111", "positions_angstrom": [[6.972, 4.784, 8.934], [4.706, 2.163, 12.266], [10.16, 3.263, 12.897], [10.406, 8.52, 9.828], [0.617, 8.298, 5.611], [5.634, 7.336, 8.292], [4.024, 1.163, 11.164], [6.863, 6.361, 8.741], [8.568, 0.713, 11.799], [8.092, 10.269, 7.687], [0.619, 5.64, 5.747], [4.931, 7.92, 9.62], [3.835, 1.949, 5.121], [0.667, 4.243, 6.577], [4.625, 6.351, 7.466], [8.202, 0.136, 6.093], [4.425, 3.103, 7.362], [7.179, 9.641, 5.281], [0.771, 4.534, 8.175], [8.822, 2.155, 8.322], [4.677, 1.736, 8.201], [5.46, 4.369, 9.491], [8.435, 2.931, 6.955], [2.534, 9.151, 9.702], [2.665, 1.002, 16.728], [2.67, 1.063, 15.108], [4.059, 4.796, 10.292], [1.352, 7.004, 6.207], [7.817, 1.752, 5.97], [5.42, 7.312, 5.119], [9.778, 3.491, 6.255], [2.926, 5.722, 9.472], [3.579, 0.453, 5.764], [2.515, 0.918, 11.722], [2.006, 3.444, 6.144], [3.93, 8.826, 10.532], [9.753, 10.49, 5.612], [1.272, 7.04, 7.84], [1.56, 8.12, 14.799], [5.799, 8.831, 5.686], [7.488, 1.016, 12.901], [2.869, 7.014, 5.658], [9.961, 3.026, 14.437], [7.788, 0.97, 8.736], [6.238, 1.427, 8.525], [0.658, 9.84, 6.109], [8.238, 4.687, 9.984], [2.009, 0.063, 5.554], [0.31, 5.716, 10.242], [0.725, 9.852, 7.718], [7.98, 0.729, 10.288], [9.436, 4.609, 12.272], [3.978, 0.544, 7.342], [3.627, 3.347, 5.966], [9.87, 8.354, 11.363], [3.229, 5.581, 13.903], [5.976, 8.555, 7.279], [4.214, 4.76, 5.368], [7.401, 4.099, 7.478], [0.973, 3.366, 17.768], [8.843, 7.035, 11.315], [3.871, 1.731, 9.609], [9.308, 5.529, 10.914], [1.361, 5.847, 8.99], [8.021, 3.861, 19.163], [4.57, 5.206, 11.775], [0.992, 9.604, 9.285], [9.577, 8.11, 16.004], [4.566, 9.791, 5.203], [4.319, 6.324, 5.863], [1.235, 3.469, 12.526], [3.626, 8.162, 11.965], [6.908, 4.514, 22.349], [9.495, 2.761, 23.447], [4.244, 9.763, 23.44], [3.246, 3.742, 12.939], [9.497, 9.76, 23.445], [8.348, 1.014, 23.873], [5.498, 6.262, 21.864], [2.777, 6.263, 22.06], [1.661, 4.514, 22.351], [5.887, 6.4, 19.527], [6.427, 5.989, 17.642], [0.339, 2.825, 19.677], [9.494, 6.259, 23.447], [5.539, 4.516, 23.824], [8.349, 4.944, 15.893], [3.907, 6.04, 19.392], [0.288, 8.016, 23.813], [7.524, 9.881, 18.198], [3.748, 0.094, 14.354], [1.661, 8.014, 22.344], [3.599, 9.804, 19.598], [8.347, 4.514, 23.875], [8.883, 2.512, 19.544], [0.288, 4.509, 23.821], [1.596, 6.248, 18.131], [9.388, 7.784, 19.297], [2.83, 4.523, 18.461], [0.721, 9.351, 16.192], [5.063, 8.131, 18.397], [6.91, 8.009, 22.345], [5.721, 4.8, 14.392], [2.774, 2.766, 22.064], [6.924, 0.773, 20.298], [6.028, 2.442, 15.817], [3.611, 2.89, 19.102], [0.25, 2.756, 21.865], [3.197, 1.054, 18.619], [8.029, 6.26, 22.053], [8.843, 1.968, 16.75], [5.495, 2.772, 21.864], [6.911, 1.014, 22.346], [2.774, 9.764, 22.052], [3.02, 7.95, 18.885], [5.537, 1.015, 23.812], [7.0, 1.302, 17.23], [5.736, 9.856, 19.685], [8.348, 8.006, 23.873], [1.375, 4.533, 20.18], [8.023, 2.765, 22.059], [3.098, 8.017, 23.87], [9.342, 4.846, 18.887], [4.245, 2.765, 23.45], [1.542, 7.833, 20.228], [1.658, 1.013, 22.346], [7.001, 3.376, 17.963], [3.098, 1.012, 23.871], [5.205, 0.776, 18.223], [0.246, 9.765, 21.86], [5.538, 8.014, 23.816], [9.885, 3.592, 16.331], [5.971, 4.447, 16.378], [3.097, 4.517, 23.881], [4.246, 6.264, 23.449], [0.198, 6.342, 19.658], [5.497, 9.759, 21.857], [1.215, 0.311, 14.782], [9.76, 1.96, 11.914], [2.269, 8.566, 17.194], [0.253, 6.259, 21.866], [10.438, 10.136, 17.884], [0.288, 1.009, 23.819], [8.02, 9.761, 22.063], [0.579, 0.516, 9.873], [9.154, 9.708, 11.928], [1.494, 1.248, 19.954], [9.208, 9.796, 19.449], [9.28, 6.495, 14.791], [0.57, 8.078, 12.346], [6.491, 10.284, 15.756], [2.397, 6.47, 15.829], [2.963, 2.561, 14.534], [5.74, 1.128, 14.09], [6.414, 8.249, 16.405], [7.009, 4.693, 20.15], [7.185, 7.294, 14.678], [4.746, 10.222, 10.913], [6.736, 8.069, 20.258], [2.118, 9.341, 13.096], [4.648, 7.495, 15.453], [1.251, 2.291, 10.549], [0.419, 5.421, 15.648], [5.111, 6.544, 13.536], [3.021, 3.652, 10.815], [3.954, 4.776, 16.81]]}, "structure_after_r2SCAN": {"cell_angstrom": [10.5, 10.5, 29.0], "elements": "Si O Si O O Si Si O Si O O O O Si O Si O O O O Si O Si O O Si Si Si O O O O Si O O Si O O O Si O O O Si O Si O O O O O O O Si Si O O O O O O O Si Si Si O Si O O Si O O Hf Hf Hf Hf Hf O O O Hf Hf O Hf Hf O O O O O O Hf O O O O O O Hf Hf O Hf O O O O O O Hf O O O Hf O Hf O Hf Hf O O O O O Hf O Hf O O O O O Hf Hf O Hf Hf O O O O O O O O O O O Po Po O O Dy O Dy Po O O O O Dy O Dy O Po O O", "tags": "1111001010010000000001011110000101010010101000101011001100011111111100112221222221112211211212121111121211121212221211212212121212211221211121221111111111111111111111", "positions_angstrom": [[6.95, 4.779, 8.928], [4.658, 2.195, 12.228], [10.125, 3.279, 12.9], [10.318, 8.523, 9.77], [0.617, 8.298, 5.611], [5.634, 7.336, 8.292], [3.973, 1.185, 11.145], [6.863, 6.361, 8.741], [8.552, 0.706, 11.802], [8.092, 10.269, 7.687], [0.619, 5.64, 5.747], [4.91, 7.943, 9.6], [3.835, 1.949, 5.121], [0.667, 4.243, 6.577], [4.625, 6.351, 7.466], [8.202, 0.136, 6.093], [4.425, 3.103, 7.362], [7.179, 9.641, 5.281], [0.771, 4.534, 8.175], [8.822, 2.155, 8.322], [4.677, 1.736, 8.201], [5.434, 4.369, 9.465], [8.435, 2.931, 6.955], [2.477, 9.136, 9.716], [2.577, 0.994, 16.637], [2.623, 1.081, 15.018], [4.024, 4.79, 10.264], [1.352, 7.004, 6.207], [7.817, 1.752, 5.97], [5.42, 7.312, 5.119], [9.778, 3.491, 6.255], [2.909, 5.741, 9.455], [3.579, 0.453, 5.764], [2.457, 0.958, 11.68], [2.006, 3.444, 6.144], [3.894, 8.83, 10.519], [9.753, 10.49, 5.612], [1.272, 7.04, 7.84], [1.438, 8.149, 14.714], [5.799, 8.831, 5.686], [7.454, 1.007, 12.885], [2.869, 7.014, 5.658], [9.909, 3.089, 14.439], [7.788, 0.97, 8.736], [6.238, 1.427, 8.525], [0.658, 9.84, 6.109], [8.21, 4.675, 9.978], [2.009, 0.063, 5.554], [0.271, 5.723, 10.221], [0.725, 9.852, 7.718], [7.98, 0.717, 10.283], [9.402, 4.616, 12.253], [3.978, 0.544, 7.342], [3.627, 3.347, 5.966], [9.824, 8.344, 11.317], [3.223, 5.606, 13.866], [5.976, 8.555, 7.279], [4.214, 4.76, 5.368], [7.401, 4.099, 7.478], [1.004, 3.437, 17.686], [8.788, 7.031, 11.29], [3.856, 1.745, 9.588], [9.275, 5.528, 10.898], [1.344, 5.851, 8.989], [8.02, 3.936, 19.057], [4.537, 5.204, 11.733], [0.941, 9.601, 9.288], [9.513, 8.162, 15.988], [4.566, 9.791, 5.203], [4.319, 6.324, 5.863], [1.194, 3.476, 12.509], [3.603, 8.163, 11.948], [6.888, 4.614, 22.234], [9.476, 2.86, 23.333], [4.226, 9.863, 23.326], [3.207, 3.787, 12.894], [9.478, 9.86, 23.33], [8.329, 1.114, 23.758], [5.479, 6.361, 21.75], [2.758, 6.362, 21.945], [1.642, 4.614, 22.237], [5.888, 6.486, 19.438], [6.4, 6.093, 17.525], [0.33, 2.898, 19.601], [9.475, 6.359, 23.332], [5.52, 4.616, 23.709], [8.313, 5.043, 15.846], [3.914, 6.135, 19.277], [0.269, 8.115, 23.699], [7.517, 9.917, 18.086], [3.711, 0.114, 14.278], [1.642, 8.114, 22.229], [3.568, 9.873, 19.477], [8.328, 4.614, 23.761], [8.876, 2.607, 19.489], [0.269, 4.609, 23.707], [1.605, 6.316, 18.016], [9.358, 7.828, 19.206], [2.829, 4.59, 18.378], [0.676, 9.42, 16.12], [5.065, 8.239, 18.248], [6.891, 8.108, 22.231], [5.757, 4.876, 14.343], [2.755, 2.865, 21.949], [6.928, 0.852, 20.143], [6.023, 2.498, 15.748], [3.607, 2.954, 19.001], [0.231, 2.856, 21.751], [3.16, 1.127, 18.52], [8.01, 6.359, 21.939], [8.83, 2.083, 16.749], [5.476, 2.871, 21.75], [6.892, 1.113, 22.231], [2.755, 9.864, 21.938], [3.012, 8.028, 18.759], [5.518, 1.115, 23.698], [6.977, 1.364, 17.181], [5.71, 9.943, 19.587], [8.329, 8.106, 23.758], [1.359, 4.625, 20.069], [8.004, 2.865, 21.944], [3.079, 8.117, 23.756], [9.34, 4.888, 18.664], [4.226, 2.865, 23.335], [1.526, 7.915, 20.092], [1.64, 1.113, 22.231], [6.943, 3.438, 17.918], [3.078, 1.112, 23.757], [5.169, 0.857, 18.114], [0.228, 9.864, 21.745], [5.519, 8.114, 23.702], [9.87, 3.71, 16.339], [5.962, 4.496, 16.324], [3.078, 4.616, 23.766], [4.227, 6.364, 23.335], [0.217, 6.427, 19.555], [5.478, 9.859, 21.742], [1.172, 0.346, 14.654], [9.731, 1.96, 11.925], [2.243, 8.62, 17.068], [0.234, 6.358, 21.752], [10.415, 10.166, 17.823], [0.269, 1.108, 23.705], [8.002, 9.86, 21.949], [0.52, 0.498, 9.898], [9.141, 9.697, 11.934], [1.477, 1.319, 19.845], [9.172, 9.823, 19.368], [9.241, 6.569, 14.755], [0.563, 8.038, 12.233], [6.453, 10.338, 15.7], [2.365, 6.525, 15.752], [2.95, 2.587, 14.478], [5.695, 1.174, 14.068], [6.394, 8.311, 16.341], [7.045, 4.818, 20.034], [7.158, 7.379, 14.571], [4.684, 10.238, 10.902], [6.723, 8.164, 20.132], [2.064, 9.343, 13.03], [4.603, 7.563, 15.345], [1.178, 2.312, 10.534], [0.396, 5.496, 15.559], [5.111, 6.584, 13.514], [2.956, 3.661, 10.763], [3.957, 4.844, 16.725]]}, "notes_on_the_results": {"known_limit": "Where our DFT code holds a lanthanide's 4f shell in the core, it uses pslibrary's PAW files with an added f projector. That projector was set by agreement with VASP, so a repeat in VASP isn't wholly independent. "}, "run_times": ["melt and quench of 2 cells with the learned potential PET-MAD, 64 runs (166 atoms): 2,064 to 7,037 s each on 4 vCPUs (AMD EPYC, Intel Xeon).", "r²SCAN relaxation in our DFT code, 128 runs (166 atoms): 518 to 2,985 s each on 16 vCPUs (AMD EPYC, Intel Xeon).", "HSE06 single point in our DFT code, 4 runs (166 atoms): 875 to 1,582 s each on 16 vCPUs (AMD EPYC, Intel Xeon)."]}